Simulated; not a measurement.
{"formula": "CsTlPb", "space_group": "Cm", "property": "band gap", "method": {"name": "HSE06, without phonons or spin–orbit coupling", "program": "dft", "known_error": "In our tests HSE06 closed several narrow gaps, of up to 0.3 eV, and an optical one of 0.75 eV. A zero can also be false where the real crystal has a lower symmetry."}, "values": {"band_gap_eV": 0.0, "band_gap_with_spin_orbit_eV": null}, "structure": {"cell": {"a": 16.457, "b": 4.541, "c": 8.268, "beta": 119.56}, "sites": [["Cs", "2a", 0, 0, 0], ["Cs", "2a", 0.3255, 0, 0.3249], ["Tl", "2a", 0.0468, 0, 0.5471], ["Tl", "2a", 0.6624, 0, 0.4569], ["Pb", "2a", 0.2725, 0, 0.7727], ["Pb", "2a", 0.6667, 0, 0.8589]], "relaxed_in": "r²SCAN", "starting_structure": "a calculated one from the Open Quantum Materials Database"}, "ground_state": {"method": "r²SCAN", "program": "dft", "energy_above_hull_meV_per_atom": 10, "band_gap_eV": 0.0, "band_gap_with_spin_orbit_eV": 0.0, "magnetic_order": "none"}, "notes_on_the_results": {"notes": ["HSE06 with spin–orbit coupling wasn't run, since so plain a metal would have no gap with it either."]}, "run_times": {"this_property": ["HSE06 single point with band energies (6 atoms, 72 k-points, bands at 7 k-points): 24 s on 16 vCPUs (AMD EPYC)."]}}